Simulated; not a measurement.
{"formula": "RbKBiF6", "space_group": "P-31c", "property": "refractive index and optical absorption", "method": {"name": "r²SCAN by independent particles, moved to HSE06's gap, without excitons, local fields, phonons or spin–orbit coupling", "program": "dft", "known_error": "We have no test on magnets, and in our tests on 54 other crystals with direct gaps over 1.2 eV, it missed the refractive index measured below the gap by 3% on average."}, "notes": ["The onsets share the error of HSE06's gap. We have no test on such magnets, and in our tests on 44 magnetic insulators of 3d metals HSE06 missed the measured gap by 0.7 eV on average.", "The remaining notes are on the crystal's structure and ground state.", "r²SCAN can choose the wrong magnetic order, or give one to a crystal that really has none."], "caution": "Some of these results are doubtful; see the notes after them.", "values": {"refractive_index_at_long_wavelengths": 1.5, "electronic_permittivity": 2.25, "refractive_index_at_589_nm": 1.48, "refractive_index_at_589_nm_by_polarisation": {"across c": 1.49, "along c": 1.45}, "birefringence_at_long_wavelengths": 0.012, "birefringence_at_589_nm": 0.044, "abbe_number": null, "onset_of_direct_absorption_at_1_per_μm_eV": 1.63, "onset_above_band_gap_eV": 0.09, "onset_of_direct_absorption_at_10_per_μm_eV": 1.64, "direct_absorption_at_589_nm_per_μm": 0, "efficiency_of_an_ideal_solar_cell_0.5_μm_thick_by_direct_absorption_percent": 2.5}, "structure": {"cell": {"a": 6.573, "c": 10.439}, "sites": [["Rb", "2b", 0, 0, 0], ["K", "2c", "1/3", "2/3", 0.25], ["Bi", "2d", "2/3", "1/3", 0.25], ["F", "12i", 0.0584, 0.3961, 0.6383]], "relaxed_in": "r²SCAN", "starting_structure": "a calculated one from the Alexandria database"}, "ground_state": {"method": "r²SCAN", "program": "dft", "energy_above_hull_meV_per_atom": 82, "magnetic_order": "antiferromagnetic"}, "notes_on_the_results": {"notes": ["Every transition is moved up by 0.91 eV, which makes the least direct gap 1.63 eV, as in HSE06. The band gap in HSE06 is 1.54 eV, and without phonons nothing is absorbed between the two.", "The transition across r²SCAN's least direct gap, at A, is weak: its Kane energy 2|p|²/m is 0.04 eV, as a mean over polarisations (0.00 across c and 0.12 along c). No transition at that point up to 3.0 eV higher has a mean Kane energy of 1 eV.", "Up to 9 eV, the mean ε₂, smoothed by 0.1 eV, has 5 peaks, of which the lowest in energy and the most prominent are 0.52 at 1.6 eV, 1.8 at 4.5 eV, 4.9 at 6.2 eV and 1.6 at 7.0 eV.", "The mean index rises by 0.0645 from 656 to 486 nm, for an Abbe number of 7.5, which doesn't count, since the crystal absorbs at or near those wavelengths.", "The mean indices, the absorption, its onsets and the efficiency are from n and k averaged over the three principal polarisations, whose permittivities are the eigenvalues of the complex tensor. The electronic permittivity is the mean of those eigenvalues in the static limit, and so needn't be the mean index squared.", "Sunlight (AM1.5G) offers 27.6 mA/cm² above the band gap of 1.54 eV, of which a film 500 nm thick on a mirror, with no reflection at its front, absorbs 2.3 by direct transitions. With only the radiative loss of a perfect absorber with that gap, a film's efficiency would be 2.5%. That is as uncertain as the absorption near the edge.", "At photon energies where a polarisation has a negative ε₁ and an ε₂ under 0.05, it reflects light and hardly absorbs it, so its k counts as zero in the absorption, the onsets and the efficiency.", "The shift exceeds the gap that it corrects, so the strength of the absorption near the edge is uncertain. Where that absorption is strong, the index is uncertain too, even at long wavelengths. In a magnet one shift for all transitions is crude, and those within an ion's own shell, which colour many such crystals, are missing. If p, d or f levels of Bi form a band edge, spin–orbit coupling mixes them, which can brighten a weak or forbidden transition, though not one that parity forbids.", "The remaining notes are on the crystal's structure and ground state.", "Each spin is spread over several atoms or lies between them. The spin density's absolute value adds up to 1.11 μB per formula unit, and the moments within atomic spheres, without their signs, to 0.87. The state that counts as parallel spins has a net moment of 1.00 μB per formula unit.", "Where a spin is spread over several atoms, as here, the gap in r²SCAN was typically about half of HSE06's in our tests.", "By the formula's charges, its Bi has a partly filled s shell, so in the real crystal those ions may split into two valences, and have no moments. In our tests the lowest forms of BaBiO₃, SrBiO₃ and BiO₂ had two Bi sites and no moments."]}, "run_times": {"this_property": ["HSE06 single point with band energies (18 atoms, 32 k-points, bands at 2 k-points, spin-polarised): 2.0 min on 16 vCPUs (Intel Xeon).", "r²SCAN single point with independent-particle optics, 2 runs (18 atoms, 144 k-points, spin-polarised): 2.0 min (1 k-point for the optics, 26 empty bands) and 44 min (74 empty bands, k·p interpolation between the k-points) on 4 vCPUs (Intel Xeon).", "Together these used 3.6 vCPU-hours."]}}